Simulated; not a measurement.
{"subject": "A step of wet etching: the Si–O bond of Si(OH)–O at a bridgehead of the cage Si(OSiH₂O)₃SiH, attacked in water by F⁻, with 3 further water molecules", "context": "The cluster is a free molecule that stands for one site of SiO₂, with no lattice to hold it. The etchant is met in ammonium fluoride and buffered HF. Clusters and etchants are crossed systematically, so this needn't be a workable etch, and one step's rate isn't a film's etch rate.", "cluster_smiles": "O[Si:1]12O[SiH2]O[SiH](O[SiH2]O1)O[SiH2][O:2]2", "etchant_smiles": "[F-:3]", "numbered_atoms": "1 is the centre, 2 leaves it, and 3 or an atom like it attacks. Protons on N, O, S and halogens are free to move, so the names are of the starting forms.", "total_charge": -1, "method": {"search": "A learned potential (OrbMol-v2), with a correction for the solvent that we fitted to DFT, searched at random for the complexes, intermediates and saddles, with protons passing directly or by way of the other molecules. It kept only paths on which the named etchant breaks the named bond, though a water may bind the centre too, and which leave the cluster's other bonds whole. So an attack by another of the molecules, on another bond or on a capping group may be faster. Most of that search ran on a quicker network that we taught to copy the potential, which then refined the lowest. All structures are closed shells, so no path by way of radicals, or of the solid's own electrons and holes, was searched.", "structures_and_vibrations": "B3LYP-D4 in PySCF, in a C-PCM continuum of water with SMD's radii (but at least 2 Å for metals), then converged the lowest candidates, followed each saddle downhill to both its ends by relaxations in short steps, and gave the vibrations, by differences of its forces. Its basis is def2-SVP on H to F, and def2-TZVP on heavier atoms without the main groups' f functions, with diffuse functions on N, chalcogens and halogens. Every structure, vibration and energy here is from DFT or beyond. ", "energies": "Final energies are single points by PySCF, in the def2-TZVPD basis with density fitting, in SMD's continuum of water at 25 °C, with SMD18's radii for Br and I and at least 2 Å for each metal. Elements past Kr have def2's scalar-relativistic core potentials, and there is no other relativity, no spin–orbit coupling and no counterpoise correction. The second continuum is C-PCM, with 1.2 times the van der Waals radii (1.32 Å for H, and at least 2.4 Å for metals) and no surface tensions. The values in a vacuum are on the same structures. There most ions with two or more negative charges don't bind their last electrons, which only the basis holds in. CCSD(T) is a composite estimate of its basis limit in a vacuum, with ωB97M-V's solvation energy added: Hartree–Fock in quadruple zeta, MP2's correlation extrapolated from triple and quadruple zeta (both by PySCF), and Psi4's DLPNO-CCSD(T) less its local MP2 in triple zeta, with its normal cut-offs, but for a tight one on pairs and looser ones on triples. The bases are jun-cc-pV(n+d)Z for H, B to F and Al to Cl, cc-pwCVnZ for the d block, and aug-cc-pwCVnZ less its highest diffuse shell for the heavier p block, with core potentials from Cu on. The d block's outer cores and the heavier p block's d shells are correlated, and other cores are frozen. On 14 small reactions of ours, the local approximation was 0.014 eV (0.6% of their mean size) from canonical CCSD(T) on average, and at most 0.04 eV (3%), and bound every complex a little too weakly.", "charges_and_bond_orders": "Charges, Wiberg's bond orders (both in intrinsic atomic orbitals) and frontier levels are ωB97M-V's in SMD. Atoms are numbered by their lines in that point's own structure, and angles are in degrees.", "free_energies": "A free energy adds to each method's energy the zero-point and thermal terms of a rigid rotor and harmonic oscillator, with Grimme's free-rotor entropy for soft modes, at 1 mol/L. Each state is the lowest arrangement that was found for it, with no symmetry number or entropy of conformers, so values are for one bond. Changes of conformer and of hydrogen bonds, the moves of protons away from an intermediate's centre or within the reactants' and products' complexes, and a metal's uptake of water are all taken to be fast.", "barriers_and_rates": "The barrier is the largest rise in free energy along the path, from the separate reactants, their complex, or any intermediate that is reached before that rise's top. B3LYP-D4, with estimated thermal terms, judges which minima off the path are so reached. But where such a minimum seemed deep enough to raise the barrier, and its way in lay within about 30 kJ/mol of that top, ωB97M-V at 25 °C settles it for all methods. Every method's barrier is along the path that is lowest by ωB97M-V, which needn't be its own lowest. Rates are Eyring's, with no tunnelling or recrossing. The continuum is that of pure water at 25 °C at every temperature, which is a rough stand-in for a hot or concentrated bath, and its own entropy is counted in the energy. Bringing molecules together costs a gas's entropy here, so a barrier from the separate reactants probably grows too fast with temperature, by roughly 15 kJ/mol in 100 K, and these rates give no reliable activation energy."}, "known_errors": "These calculations missed their check against measurements, in every method. On 31 measured rates of molecules in water, ωB97M-V's barriers are 13 kJ/mol (17%) off on average, which is over a hundredfold in rate. It orders 49 of 53 clearly different pairs of molecules' rates rightly, but its differences are about as far off as the measured ones are large. Against 19 etch rates of Si, Ge and their compounds, each taken as one site's barrier, it's 27 kJ/mol (30%) off, and orders only 16 of 21 clear pairs rightly, so it doesn't predict selectivities. Its 22 activation energies are 30 kJ/mol (51%) too low on average. No molecule tested an oxidation, fluoride's attack on Si, or any bond of Si or Ge but Si–O, and nothing tested HfO₂, ZrO₂, a low-k film or any III–V compound but AlN. For Si–O bonds, ωB97M-V's barriers are 13 kJ/mol (19%) too high on average for four methylsiloxanes with H₃O⁺ and OH⁻, but 30 (30%) too low against six etch rates of silica. In our own tests, three new searches in place of the one, with an earlier and less thorough way of following them up, moved 102 barriers by 4 kJ/mol (6%) on average, 13 of them by over 10, and by at most 26. Converging and vibrating the structures again in a triple-zeta basis on every atom moved 21 smaller cases' barriers by 1.2 kJ/mol (1.4%) on average, and by at most 4. The forces leave out the grid's response. Adding it, on a finer grid, moved 34 structures' free energies by 0.3 kJ/mol on average (0.4% of a typical barrier), and by at most 3.", "separate_reactants": {"about": "The zero of every level is the cluster alone at 1 mol/L, and the etchant together with its waters at 1 mol/L, each in the continuum.", "cluster": {"centre": "Si2", "centre's_charge": 1.95, "centre's_neighbours": [{"atoms": "Si2–O12", "group": "O(Si), which leaves", "length_ang": 1.628, "bond_order": 0.71, "charge": -1.02, "hydrogen_bonds_accepted": 0}, {"atoms": "Si2–O1", "group": "OH", "length_ang": 1.62, "bond_order": 0.79, "charge": -0.9, "hydrogen_bonds_accepted": 0, "angle_from_the_leaving_atom": 111}, {"atoms": "Si2–O3", "group": "O(Si)", "length_ang": 1.624, "bond_order": 0.72, "charge": -1.01, "hydrogen_bonds_accepted": 0, "angle_from_the_leaving_atom": 109}, {"atoms": "Si2–O9", "group": "O(Si)", "length_ang": 1.628, "bond_order": 0.71, "charge": -1.02, "hydrogen_bonds_accepted": 0, "angle_from_the_leaving_atom": 108}], "highest_filled_eV": -10.723, "lowest_empty_eV": 0.723, "imaginary_modes_counted_as_real_per_cm": ["5i"]}, "etchant_with_its_waters": {"molecules": "F⁻ + 3 H₂O", "highest_filled_eV": -11.043, "imaginary_modes_counted_as_real_per_cm": ["44i"]}}, "mechanism": "associative: the centre takes a new group, and the bond breaks afterwards", "lowest_path_found": [{"point": "the reactants' complex", "molecules": "Si₅H₈O₇ + F⁻ + 3 H₂O", "free_energy_at_25_C_kJ_per_mol": {"ωB97M-V": 21.2, "PBE0-D3(BJ)": 18.1, "r²SCAN-D4": 13.5, "LC-ωPBE-D3(BJ)": 24.4, "ωB97M-V in C-PCM": 20.9}, "energy_without_thermal_terms_by_ωB97M-V_kJ_per_mol": -55.8, "centre": "Si2", "centre's_charge": 1.93, "centre's_neighbours": [{"atoms": "Si2–O12", "group": "O(Si), which leaves", "length_ang": 1.645, "bond_order": 0.68, "charge": -1.01, "hydrogen_bonds_accepted": 1}, {"atoms": "Si2–O1", "group": "OH", "length_ang": 1.6, "bond_order": 0.85, "charge": -0.95, "hydrogen_bonds_accepted": 0, "angle_from_the_leaving_atom": 112}, {"atoms": "Si2–O3", "group": "O(Si)", "length_ang": 1.633, "bond_order": 0.7, "charge": -1.01, "hydrogen_bonds_accepted": 0, "angle_from_the_leaving_atom": 107}, {"atoms": "Si2–O9", "group": "O(Si)", "length_ang": 1.631, "bond_order": 0.71, "charge": -1.01, "hydrogen_bonds_accepted": 0, "angle_from_the_leaving_atom": 108}]}, {"point": "saddle 1", "what": "Between the two ends of its descents, Si2–F13 forms.", "unstable_mode_per_cm": "157i", "that_mode_mostly_changes": ["Si2–F13"], "free_energy_at_25_C_kJ_per_mol": {"ωB97M-V": 46.4, "PBE0-D3(BJ)": 55.0, "r²SCAN-D4": 45.0, "LC-ωPBE-D3(BJ)": 54.0, "ωB97M-V in C-PCM": 48.0}, "energy_without_thermal_terms_by_ωB97M-V_kJ_per_mol": -32.5, "centre": "Si2", "centre's_charge": 1.91, "centre's_neighbours": [{"atoms": "Si2–O12", "group": "O(Si), which leaves", "length_ang": 1.674, "bond_order": 0.64, "charge": -1.02, "hydrogen_bonds_accepted": 0}, {"atoms": "Si2–O1", "group": "OH", "length_ang": 1.633, "bond_order": 0.78, "charge": -0.9, "hydrogen_bonds_accepted": 0, "angle_from_the_leaving_atom": 99}, {"atoms": "Si2–O3", "group": "O(Si)", "length_ang": 1.64, "bond_order": 0.69, "charge": -1.0, "hydrogen_bonds_accepted": 0, "angle_from_the_leaving_atom": 101}, {"atoms": "Si2–O9", "group": "O(Si)", "length_ang": 1.639, "bond_order": 0.69, "charge": -1.01, "hydrogen_bonds_accepted": 0, "angle_from_the_leaving_atom": 101}, {"atoms": "Si2–F13", "group": "F", "length_ang": 2.312, "bond_order": 0.17, "charge": -0.67, "hydrogen_bonds_accepted": 2, "angle_from_the_leaving_atom": 176}]}, {"point": "intermediate 1", "what": "an adduct", "molecules": "Si₅H₈O₇F⁻ + 3 H₂O", "free_energy_at_25_C_kJ_per_mol": {"ωB97M-V": 20.7, "PBE0-D3(BJ)": 28.2, "r²SCAN-D4": 20.0, "LC-ωPBE-D3(BJ)": 28.8, "ωB97M-V in C-PCM": 18.0}, "energy_without_thermal_terms_by_ωB97M-V_kJ_per_mol": -63.9, "centre": "Si2", "centre's_charge": 1.9, "centre's_neighbours": [{"atoms": "Si2–O12", "group": "O(Si), which leaves", "length_ang": 1.777, "bond_order": 0.51, "charge": -1.01, "hydrogen_bonds_accepted": 1}, {"atoms": "Si2–O1", "group": "OH", "length_ang": 1.682, "bond_order": 0.7, "charge": -0.87, "hydrogen_bonds_accepted": 1, "angle_from_the_leaving_atom": 88}, {"atoms": "Si2–O3", "group": "O(Si)", "length_ang": 1.676, "bond_order": 0.66, "charge": -1.01, "hydrogen_bonds_accepted": 0, "angle_from_the_leaving_atom": 92}, {"atoms": "Si2–O9", "group": "O(Si)", "length_ang": 1.677, "bond_order": 0.64, "charge": -1.01, "hydrogen_bonds_accepted": 0, "angle_from_the_leaving_atom": 92}, {"atoms": "Si2–F13", "group": "F", "length_ang": 1.725, "bond_order": 0.49, "charge": -0.65, "hydrogen_bonds_accepted": 0, "angle_from_the_leaving_atom": 177}]}, {"point": "saddle 2", "what": "Between the two ends of its descents, Si2–O12 breaks.", "unstable_mode_per_cm": "190i", "that_mode_mostly_changes": ["Si2–O12"], "free_energy_at_25_C_kJ_per_mol": {"ωB97M-V": 55.8, "PBE0-D3(BJ)": 59.4, "r²SCAN-D4": 47.4, "LC-ωPBE-D3(BJ)": 67.6, "ωB97M-V in C-PCM": 49.1}, "energy_without_thermal_terms_by_ωB97M-V_kJ_per_mol": -23.8, "centre": "Si2", "centre's_charge": 1.94, "centre's_neighbours": [{"atoms": "Si2–O12", "group": "O(Si), which leaves", "length_ang": 2.354, "bond_order": 0.21, "charge": -1.03, "hydrogen_bonds_accepted": 2}, {"atoms": "Si2–O1", "group": "OH", "length_ang": 1.622, "bond_order": 0.81, "charge": -0.91, "hydrogen_bonds_accepted": 0, "angle_from_the_leaving_atom": 84}, {"atoms": "Si2–O3", "group": "O(Si)", "length_ang": 1.637, "bond_order": 0.69, "charge": -1.01, "hydrogen_bonds_accepted": 0, "angle_from_the_leaving_atom": 83}, {"atoms": "Si2–O9", "group": "O(Si)", "length_ang": 1.632, "bond_order": 0.7, "charge": -1.01, "hydrogen_bonds_accepted": 0, "angle_from_the_leaving_atom": 83}, {"atoms": "Si2–F13", "group": "F", "length_ang": 1.656, "bond_order": 0.55, "charge": -0.62, "hydrogen_bonds_accepted": 0, "angle_from_the_leaving_atom": 179}], "other_imaginary_modes_counted_as_real_per_cm": ["10i"]}, {"point": "the products' complex", "molecules": "Si₅H₈O₇F⁻ + 3 H₂O", "free_energy_at_25_C_kJ_per_mol": {"ωB97M-V": 20.7, "PBE0-D3(BJ)": 17.5, "r²SCAN-D4": 11.2, "LC-ωPBE-D3(BJ)": 27.7, "ωB97M-V in C-PCM": 17.4}, "energy_without_thermal_terms_by_ωB97M-V_kJ_per_mol": -49.3, "centre": "Si2", "centre's_charge": 1.94, "centre's_neighbours": [{"atoms": "Si2–O12", "group": "OH(Si), which leaves", "length_ang": 3.601, "bond_order": 0, "charge": -0.92, "hydrogen_bonds_accepted": 1}, {"atoms": "Si2–O1", "group": "O", "length_ang": 1.575, "bond_order": 0.95, "charge": -1.03, "hydrogen_bonds_accepted": 3}, {"atoms": "Si2–O3", "group": "O(Si)", "length_ang": 1.636, "bond_order": 0.69, "charge": -1.02, "hydrogen_bonds_accepted": 0}, {"atoms": "Si2–O9", "group": "O(Si)", "length_ang": 1.638, "bond_order": 0.69, "charge": -1.02, "hydrogen_bonds_accepted": 0}, {"atoms": "Si2–F13", "group": "F", "length_ang": 1.617, "bond_order": 0.61, "charge": -0.59, "hydrogen_bonds_accepted": 0}]}], "barrier": {"at_25_C_kJ_per_mol": {"ωB97M-V": 55.8, "PBE0-D3(BJ)": 59.4, "r²SCAN-D4": 47.4, "LC-ωPBE-D3(BJ)": 67.6, "ωB97M-V in C-PCM": 49.1}, "range_over_the_methods_kJ_per_mol": 20.2, "that_range_as_percent_of_ωB97M-V's_barrier": 36, "by_ωB97M-V_it_runs": "from the separate reactants to saddle 2", "its_parts_by_ωB97M-V_kJ_per_mol": {"energy_in_a_vacuum": -117.3, "the_continuum": 93.6, "zero_point_energy": 14.4, "thermal_enthalpy": -5.7, "minus_T_times_entropy": 70.9}, "the_same_rise_by_the_structures'_B3LYP-D4_kJ_per_mol": 66.7}, "rates": [{"celsius": 25, "barrier_by_ωB97M-V_kJ_per_mol": 55.8, "log10_of_the_rate_per_second_with_1_mol_per_L_of_etchant": {"ωB97M-V": 3.0, "PBE0-D3(BJ)": 2.4, "r²SCAN-D4": 4.5, "LC-ωPBE-D3(BJ)": 1.0, "ωB97M-V in C-PCM": 4.2}, "log10_of_the_dilute_rate_constant_from_the_separate_reactants_by_ωB97M-V_L_per_mol_s": 3.0}, {"celsius": 80, "barrier_by_ωB97M-V_kJ_per_mol": 68.2, "log10_of_the_rate_per_second_with_1_mol_per_L_of_etchant": {"ωB97M-V": 2.8, "PBE0-D3(BJ)": 2.2, "r²SCAN-D4": 4.0, "LC-ωPBE-D3(BJ)": 1.0, "ωB97M-V in C-PCM": 3.8}}], "net_reaction": {"about": "That bond's reaction with the neutral reagent, between separate molecules in the continuum with no explicit water, each at 1 mol/L but for water, which is pure. Against eight measured equilibria, ωB97M-V's net reactions are 28 kJ/mol (109%) too favourable for the four in which HF replaces a borate's OH, and 6 (47%) off on average for the rest. Against the NBS tables (Wagman et al., J. Phys. Chem. Ref. Data 11, Suppl. 2, 1982), ωB97M-V in SMD hydrates a lone HF 14 kJ/mol (43%) too weakly, and a water 4 kJ/mol (16%) too strongly, which by itself makes the side with HF too high.", "smiles": "F + O[Si]12O[SiH2]O[SiH](O[SiH2]O1)O[SiH2]O2 >> O[SiH2]O[SiH]1O[SiH2]O[Si](O)(F)O[SiH2]O1", "free_energy_at_25_C_kJ_per_mol": {"ωB97M-V": -12.5, "PBE0-D3(BJ)": -13.6, "r²SCAN-D4": -19.0, "LC-ωPBE-D3(BJ)": -9.3, "CCSD(T)": -11.2, "ωB97M-V in C-PCM": -10.5}, "energy_without_thermal_terms_by_ωB97M-V_kJ_per_mol": -55.1}, "starts_in_the_search": 9920, "series": ["SiOH with three bridges to a siloxane cage, in which what changes is the cage", "Si(OH)–O at a bridgehead of the cage Si(OSiH₂O)₃SiH with each etchant"], "structures_ang": {"the separate cluster": ["O 3.121 0.729 -0.788", "Si 1.586 0.390 -0.397", "O 1.394 -1.207 -0.616", "Si 0.344 -2.466 -0.473", "O -1.126 -1.880 -0.032", "Si -1.972 -0.577 0.472", "O -1.978 0.540 -0.719", "Si -1.043 1.428 -1.739", "O 0.536 1.197 -1.345", "O -1.230 0.056 1.782", "Si 0.129 0.795 2.339", "O 1.268 0.768 1.154", "H 3.446 1.640 -0.723", "H 0.219 -3.132 -1.781", "H 0.834 -3.377 0.578", "H -3.339 -0.963 0.806", "H -1.264 0.962 -3.120", "H -1.373 2.854 -1.568", "H -0.185 2.198 2.667", "H 0.635 0.046 3.503"], "the reactants' complex": ["O 2.113 1.458 0.718", "Si 0.913 0.421 0.923", "O -0.548 1.104 0.672", "Si -2.161 0.898 0.465", "O -2.613 -0.503 1.207", "Si -2.004 -1.965 1.611", "O -1.087 -1.804 2.953", "Si 0.073 -0.858 3.641", "O 0.955 -0.151 2.451", "O -1.053 -2.482 0.388", "Si 0.450 -2.397 -0.273", "O 1.031 -0.867 -0.094", "F 2.356 2.582 -1.462", "O -0.507 0.510 -3.306", "O -0.156 3.124 -2.196", "O 2.167 0.260 -2.669", "H 2.227 1.952 -0.179", "H -2.464 0.795 -0.974", "H -2.873 2.014 1.111", "H -3.087 -2.914 1.852", "H 0.963 -1.719 4.439", "H -0.579 0.186 4.454", "H 0.349 -2.687 -1.713", "H 1.340 -3.339 0.433", "H 0.449 0.347 -3.108", "H -0.989 -0.060 -2.688", "H -0.408 2.260 -2.583", "H 0.778 2.980 -1.907", "H 2.299 1.164 -2.276", "H 2.067 -0.312 -1.890"], "saddle 1": ["O -2.317 1.983 0.749", "Si -1.286 0.730 0.564", "O 0.257 0.902 1.093", "Si 1.766 0.335 0.835", "O 1.660 -1.275 0.455", "Si 0.666 -2.531 0.826", "O -0.445 -2.664 -0.361", "Si -1.570 -1.776 -1.177", "O -1.405 -0.196 -0.783", "O -0.082 -2.208 2.239", "Si -1.303 -1.293 2.877", "O -1.901 -0.301 1.730", "F -0.552 2.259 -1.008", "O 1.044 4.004 0.105", "O 1.927 -1.251 -2.582", "O 0.537 1.088 -3.036", "H -2.111 2.680 0.102", "H 2.529 0.498 2.086", "H 2.419 1.001 -0.305", "H 1.438 -3.767 0.926", "H -2.908 -2.268 -0.788", "H -1.335 -1.920 -2.623", "H -0.732 -0.526 4.004", "H -2.383 -2.192 3.325", "H 0.996 3.830 1.056", "H 0.444 3.324 -0.304", "H 1.983 -1.345 -1.618", "H 1.427 -0.410 -2.718", "H 0.120 1.535 -2.245", "H 1.120 1.756 -3.425"], "intermediate 1": ["O 1.428 -0.730 -1.780", "Si 0.209 -1.258 -0.747", "O -1.411 -1.311 -1.173", "Si -2.760 -0.505 -0.734", "O -2.934 -0.503 0.906", "Si -2.133 -0.480 2.328", "O -1.421 -1.935 2.570", "Si -0.087 -2.712 1.976", "O 0.565 -1.795 0.802", "O -0.983 0.679 2.286", "Si 0.224 1.156 1.253", "O 0.055 0.420 -0.184", "F 0.407 -2.852 -1.377", "O 2.281 3.353 -1.456", "O -0.173 2.204 -2.255", "O 3.450 0.873 -0.856", "H 1.792 -1.442 -2.327", "H -3.917 -1.232 -1.293", "H -2.746 0.895 -1.203", "H -3.072 -0.216 3.416", "H -0.529 -4.029 1.473", "H 0.902 -2.851 3.062", "H 1.516 0.850 1.905", "H 0.076 2.612 1.053", "H 1.400 3.048 -1.763", "H 2.735 2.519 -1.200", "H -0.974 2.724 -2.090", "H -0.151 1.539 -1.525", "H 2.719 0.281 -1.162", "H 3.528 0.699 0.094"], "saddle 2": ["O 0.300 -0.442 -2.526", "Si -0.524 -1.091 -1.289", "O -1.989 -0.484 -0.881", "Si -3.453 -0.771 -0.214", "O -3.274 -0.789 1.424", "Si -2.021 -0.651 2.472", "O -1.016 -1.925 2.255", "Si 0.355 -2.353 1.454", "O 0.273 -1.880 -0.104", "O -1.206 0.723 2.185", "Si -0.595 1.653 0.940", "O 0.248 0.804 -0.125", "F -1.045 -2.425 -2.120", "O 3.907 1.794 -1.754", "O 1.169 2.135 -2.254", "O 2.829 0.406 0.313", "H 0.665 0.474 -2.472", "H -3.980 -2.082 -0.641", "H -4.356 0.334 -0.583", "H -2.543 -0.669 3.838", "H 0.453 -3.824 1.505", "H 1.519 -1.712 2.097", "H 0.249 2.672 1.618", "H -1.772 2.332 0.332", "H 4.366 2.567 -1.392", "H 3.602 1.278 -0.962", "H 2.149 2.123 -2.174", "H 0.849 1.838 -1.362", "H 1.839 0.507 0.170", "H 3.004 -0.544 0.247"], "the products' complex": ["O -1.689 -0.375 -0.069", "Si -1.063 -0.523 1.369", "O -0.447 0.862 1.986", "Si 0.565 2.127 1.744", "O 1.858 1.631 0.862", "Si 2.830 0.393 0.435", "O 2.653 -0.825 1.512", "Si 1.616 -2.001 2.006", "O 0.117 -1.657 1.436", "O 2.416 -0.127 -1.048", "Si 1.381 -0.955 -2.027", "O -0.087 -0.241 -2.086", "F -2.167 -0.984 2.457", "O -0.520 2.566 -2.152", "O -3.155 -2.353 -1.169", "O -2.790 2.022 -0.584", "H -0.724 -0.320 -1.294", "H -0.119 3.193 0.992", "H 1.025 2.593 3.066", "H 4.222 0.841 0.429", "H 1.618 -2.015 3.481", "H 2.030 -3.295 1.436", "H 1.277 -2.337 -1.504", "H 1.948 -0.916 -3.388", "H -1.343 2.507 -1.616", "H -0.254 1.627 -2.233", "H -2.548 -2.799 -1.777", "H -2.609 -1.632 -0.758", "H -2.446 1.106 -0.395", "H -3.594 1.888 -1.108"]}, "run_times": ["search by a learned potential (OrbMol-v2) plus a model of solvation (30 atoms): 885 s on 32 vCPUs (AMD EPYC).", "convergence of saddles, with the descents to their ends, by B3LYP-D4 in C-PCM water, in PySCF, 2 runs (30 atoms): 978 to 1,330 s each on 16 vCPUs (AMD EPYC, Intel Xeon).", "relaxation of the lowest candidates by B3LYP-D4 in C-PCM water, in PySCF, 4 runs (22 to 30 atoms): 482 to 861 s each on 16 vCPUs (AMD EPYC, Intel Xeon).", "vibrations by B3LYP-D4 in C-PCM water, in PySCF, 5 runs (30 atoms): 1,032 to 1,357 s each on 32 vCPUs (AMD EPYC, Intel Xeon).", "search by a learned potential (OrbMol-v2) plus a model of solvation, 3 runs (10 to 22 atoms): 170 to 367 s each on 16 vCPUs (AMD EPYC, Intel Xeon).", "relaxation of the lowest candidates by B3LYP-D4 in C-PCM water, in PySCF (20 atoms): 63 s on 8 vCPUs (Intel Xeon).", "vibrations by B3LYP-D4 in C-PCM water, in PySCF, 2 runs (20 to 22 atoms): 506 to 1,000 s each on 16 vCPUs (AMD EPYC).", "relaxation of the lowest candidates by B3LYP-D4 in C-PCM water, in PySCF, 2 runs (2 to 10 atoms): 12 to 149 s each on 4 vCPUs (AMD EPYC, Intel Xeon).", "vibrations by B3LYP-D4 in C-PCM water, in PySCF, 2 runs (2 to 10 atoms): 7 to 75 s each on 4 vCPUs (AMD EPYC, Intel Xeon).", "search by a learned potential (OrbMol-v2) plus a model of solvation (2 atoms): 11 s on 4 vCPUs (AMD EPYC).", "def2-TZVPD single points in PySCF, in four functionals in SMD water, and in ωB97M-V also in C-PCM and a vacuum, 6 runs (22 to 30 atoms): 445 to 1,172 s each on 8 vCPUs (AMD EPYC, Intel Xeon).", "def2-TZVPD single points in PySCF, in four functionals in SMD water, and in ωB97M-V also in C-PCM and a vacuum, 3 runs (2 to 20 atoms): 11 to 708 s each on 4 vCPUs (AMD EPYC, Intel Xeon)."]}